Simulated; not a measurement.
{"formula": "BaYb2CuO5", "space_group": "Pnma", "property": "relaxed structure and ground state", "method": {"name": "LDA", "program": "dft", "in_general": "The crystal is relaxed with density functional theory in a plane-wave PAW code, using LDA, the local density approximation, with spin. DFT starts from a learned potential's guess (PET-MAD or PET-OMat) where that lies near the starting structure, and from the starting structure too where the guess goes far. A few collinear magnetic orders are tried wherever a moment survives, and the relaxation keeps the starting symmetry unless such an order lowers it. All this is at 0 K, for perfectly ordered crystals, without zero-point energy, spin–orbit coupling, a Hubbard U or long-range dispersion forces.", "caveats": ["The ground state's runs didn't search the filling of the open d or f shell, so a state of lower energy, perhaps with a gap, may have been missed.", "Its PAW files were made for PBE, and in tests two programs' LDA formation energies typically differed by 0.01 eV per atom, and by 0.02 in oxides."]}, "notes": ["Yb's 4f electrons are in the valence. Functionals often place such levels poorly, and we haven't tested LDA on them."], "structure": {"cell": {"a": 11.807, "b": 5.487, "c": 6.971}, "sites": [["Ba", "4c", 0.0969, 0.25, 0.0677], ["Yb", "4c", 0.2111, 0.25, 0.6137], ["Yb", "4c", 0.4256, 0.25, 0.8936], ["Cu", "4c", 0.3396, 0.25, 0.2824], ["O", "4c", 0.3994, 0.25, 0.5792], ["O", "8d", 0.0663, 0.5092, 0.668], ["O", "8d", 0.229, 0.0055, 0.3542]], "relaxed_in": "LDA", "starting_structure": "a measured one from the Crystallography Open Database", "before_relaxation": {"space_group": "Pnma", "cell": {"a": 12.065, "b": 5.615, "c": 7.057}, "sites": [["Ba", "4c", 0.0952, 0.25, 0.0708], ["Yb", "4c", 0.2116, 0.25, 0.6176], ["Yb", "4c", 0.4262, 0.25, 0.8972], ["Cu", "4c", 0.3406, 0.25, 0.2874], ["O", "4c", 0.3989, 0.25, 0.5847], ["O", "8d", 0.0671, 0.5065, 0.6649], ["O", "8d", 0.2279, 0.0025, 0.3594]]}}, "values": {"volume_Å3_per_atom": 12.55, "density_g_per_cm3": 9.22, "formation_energy_eV_per_atom": -2.743, "band_gap_eV": 0.0, "magnetic_order": "ferromagnetic", "net_spin_moment_μB_per_formula_unit": 1.19, "largest_atomic_spin_moment_μB": 0.66}, "measured": ["Measured at an unlisted temperature: a = 12.065 Å, b = 5.615 Å and c = 7.057 Å (Salinas-Sanchez et al., Journal of Solid State Chemistry, 1992; COD 1006056). The relaxed volume is 5.5% smaller. In the measured cell, the relaxed fractional coordinates put every atom within 0.05 Å of its measured place."], "notes_on_the_results": {"notes": ["Relaxed BaYb₂CuO₅: space group Pnma, 36 atoms in the primitive cell, 12.55 Å³ per atom, 9.22 g/cm³", "Neighbours: Ba has 11 O at 2.55 to 3.15 Å. Yb1 has 7 O (1 at 2.24, 4 at 2.26 and 2 at 2.30 Å). Yb2 has 7 O at 2.21 to 2.33 Å and 1 Cu at 2.89 Å. Cu has 5 O (2 at 1.90, 2 at 1.94 and 1 at 2.19 Å) and 2 Yb at 2.76 and 2.89 Å [CuO₅ square pyramid]. O1 has 1 Cu at 2.19 Å, 2 Yb at 2.21 and 2.24 Å and 3 Ba (1 at 2.55 and 2 at 2.75 Å). O2 and O3 have 1 Cu at 1.90 to 1.94 Å, 3 Yb at 2.23 to 2.33 Å and 2 Ba at 2.87 to 3.15 Å. The shortest Yb–Yb distance is 3.20 Å, Ba–Cu 3.21 Å, Ba–Yb 3.44 Å and Ba–Ba 3.70 Å.", "Formation energy: −2.743 eV per atom, from bcc Ba (space group Im-3m), fcc Yb (space group Fm-3m), fcc Cu (space group Fm-3m) and O₂ molecules.", "Magnetism: ferromagnetic, with a net moment of 1.19 μB per formula unit (μ₀M = 0.123 T). The pairs that O bridges at over 140° are Yb–O–Yb at 4.53 Å (167°). The moments within atomic spheres, whose radii are about 0.4 of each atom's shortest bond and so grow with it, are Yb1 0.66, Yb2 0.52, Cu −0.10, O1 0.07 μB.", "This is the lowest state found from 52 collinear starts. On the structure relaxed from parallel spins, rougher runs with fewer k-points give the states these energies in meV per Yb, by the share of pairs that are opposed: parallel, 0; none of Yb1–Yb2 at 3.20 Å, all at 3.37 Å, none at 3.53 Å and none of Yb1–Yb1 at 4.53 Å, +4.5; 1/4 of Yb1–Yb2 at 3.20 Å, 3/4 at 3.37 Å, 1/4 at 3.53 Å and none of Yb1–Yb1 at 4.53 Å, +7.6; all of Yb1–Yb2 at 3.20 Å, none at 3.37 Å, none at 3.53 Å and all of Yb1–Yb1 at 4.53 Å, +20. The list leaves out further states, from +9.5 up.", "Band gap (LDA): none, so it is a metal. The density of states at the Fermi level, averaged over about 0.1 eV, is 1.59 per eV per atom. Its spin polarisation is 89%, in favour of the minority spin."]}, "run_times": {"this_calculation": ["The learned potential PET-MAD, first guess at the structure, which DFT may not use (36 atoms): 11 s on 4 vCPUs (Intel Xeon).", "LDA single point, 2 runs (36 atoms): 23 s (48 k-points, light settings) and 7.5 min (24 k-points, spin-polarised) on 4 vCPUs.", "LDA single point, 53 runs (spin-polarised): from 74 s to 20 min (both of those: 36 atoms, 48 k-points, light settings) on 16 vCPUs, summing to 7.9 h.", "LDA single point, 2 runs (spin-polarised): 3.6 min (72 atoms, 32 k-points, light settings) and 20 min (36 atoms, 210 k-points) on 32 vCPUs (AMD EPYC).", "LDA relaxation (36 atoms, 80 k-points, spin-polarised, 9 steps): 13 min on 16 vCPUs (Intel Xeon).", "LDA single point, with its SCF unconverged, 2 runs (36 atoms, spin-polarised): 7.5 min (48 k-points, light settings) and 19 min (210 k-points) on 16 vCPUs.", "LDA single point with band energies (36 atoms, 210 k-points, bands at 110 k-points, spin-polarised): 13 min on 16 vCPUs (Intel Xeon).", "Together these used 154 vCPU-hours."]}}